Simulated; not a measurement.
{"formula": "Sr2FeRhO6", "space_group": "R-3", "property": "orbital make-up of the electronic states", "method": {"name": "r²SCAN+U (U = 2.5 eV on Fe), with Löwdin's projections of the states", "program": "our DFT code", "known_error": "In our tests on eleven compounds of Cr to Ni, VASP's U, which acts on other orbitals than our DFT code's, gave the d states 1 to 9 points more of the valence edge, in one made the lowest empty state another band's, and moved the d states' centre up by up to 0.4 eV and the anion's p down by up to 0.6 in the five where those were compared, while another choice of orbitals often changes a share by 10 to 60% of itself."}, "notes": ["Our DFT code projects the states on free atoms' orbitals, made orthogonal by Löwdin's method, and our own script averages over energy, so counts and shares are approximate.", "A shell's centre is the mean energy of the middle 80% of its filled states, over all its element's atoms, and its marks are the means around their 10% and 90% points. Its count includes its share of the bonds, so a formally empty shell has one too.", "What a shell has below the lowest energy that is counted, as in the 2s bands of N, O and F, is left out, so its count can be short.", "Energies are from the Fermi level, and states are counted down to −12 eV. A shell may have gaps between its marks, so its centre is a mean and needn't be a level. Weight in a distant band can pull a mark far out, and the centre too.", "The U lowers the filled states of the shell that it acts on and raises the empty ones, so these figures depend on its size.", "Densities of states are of both spins, and are converged to about 5%, except beside narrow peaks and in dips. Those at the Fermi level are averaged over about 0.1 eV, so beside a steep edge they take in its tail.", "The rest of the states lies in shells that aren't named, such as most elements' outer s, or in no orbital, as between the atoms. Most metals' empty p shells aren't projected on, so their neighbours' counts and shares take in part of that weight.", "The empty d shell of Sr is projected on for the shares, and not for the counts.", "The d shell of Sr is wide enough to take in part of the neighbours' states, so its weight at the Fermi level can be too high.", "The remaining notes are on the crystal's structure and ground state.", "r²SCAN+U can choose the wrong magnetic order, or give one to a crystal that really has none."], "caution": "The crystal's structure or ground state is in some doubt; see the notes after the results.", "structure": {"cell": {"a": 5.559, "c": 13.509}, "sites": [["Sr", "6c", 0, 0, 0.25], ["Fe", "3a", 0, 0, 0], ["Rh", "3b", 0, 0, 0.5], ["O", "18f", 0.0034, 0.4672, 0.2494]], "relaxed_in": "r²SCAN+U (U = 2.5 eV on Fe)", "starting_structure": "a calculated one, made by putting other elements into a structure from the Materials Project or the Crystallography Open Database and relaxing it with the learned potential PET-OMat"}, "values": {"filled_shells": {"Fe 3d": {"electrons_per_atom": 5.7, "centre_eV": -5.98, "lower_mark_eV": -7.6, "upper_mark_eV": -2.1}, "Rh 4d": {"electrons_per_atom": 6.7, "centre_eV": -4.4, "lower_mark_eV": -6.6, "upper_mark_eV": -0.6}, "O 2p": {"electrons_per_atom": 5.1, "centre_eV": -3.0, "lower_mark_eV": -6.1, "upper_mark_eV": -1.0}}, "states_at_the_fermi_level_per_eV_per_atom": 0.28, "mean_states_per_eV_per_atom_in_ranges_from_the_fermi_level": {"−1.5 to 0 eV": 0.54, "−0.3 to 0 eV": 0.2, "0 to 0.3 eV": 0.32, "0 to 1.5 eV": 0.13}, "shares_at_the_fermi_level_percent": {"Rh 4d": 47, "O 2p": 44, "Fe 3d": 3, "Sr 4d": 3, "the rest": 3}, "states_at_the_fermi_level_per_eV_per_atom_of_its_element": {"Sr 4d": 0.041, "Fe 3d": 0.097, "Rh 4d": 1.33, "O 2p": 0.21}}, "ground_state": {"method": "r²SCAN+U", "program": "our DFT code", "energy_above_hull_meV_per_atom": 0, "magnetic_order": "ferromagnetic"}, "notes_on_the_results": {"notes": ["Within 1.5 eV of the Fermi level the density of states, per eV and atom and averaged over about 0.1 eV, is highest (0.94) at the lower end of that range. Unaveraged, it is under 0.002, as in a gap or a very light band, from about +0.68 to +1.43 eV.", "The remaining notes are on the crystal's structure and ground state.", "The Rh ions lie on a symmetry axis and, by a rough count from the net moment, may have their d level partly filled. Uniform strains that split it led to no clearly lower state, but no run started from a Jahn–Teller distortion that alternates from ion to ion. So r²SCAN+U could have missed a gap that needs such a distortion, or an order of the orbitals or charges.", "The electrons with a U may settle in several states, and this is the lowest that a search found in this cell.", "The crystal comes out as a metal with its U, which suits insulators: a U favours moments, and an order of charges or orbitals that would open a gap can be missed.", "The ground state leaves out spin–orbit coupling, which is strong on Rh, and can change or remove the moments, and with them the order and any gap."]}, "run_times": {"this_property": ["Our DFT code, r²SCAN+U single point with density of states, 2 runs (10 atoms, 8×8×8 k-mesh, 15×15×15 k-mesh for the density of states, spin-polarised): 57 to 59 s each on 16 vCPUs (AMD EPYC).", "Of these, the runs added for the analysis of the shells (methods run: r²SCAN+U) used 15 vCPU-minutes.", "Of these, the runs added for the analysis of the Fermi level (methods run: r²SCAN+U) used 16 vCPU-minutes.", "A calculation may also rest on runs that weren't added for it."]}}